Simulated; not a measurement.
{"formula": "La2YCoBi", "space_group": "P4/mmm", "property": "optical response and colour of a metal", "method": {"name": "r²SCAN+rVV10", "program": "dft", "known_error": "In our tests on 21 metals, its reflectance near 633 nm missed the measured one by 4 percentage points in the median, but by 19 to 28 in copper, TiN and AuAl₂, and in an earlier test by 38 in VN."}, "notes": ["The spectrum is that of independent particles, without local fields or spin–orbit coupling. The free electrons' damping isn't calculated, but taken as 0.1 eV. The transitions between bands are smeared by 0.1 eV, and their lifetimes, which would smooth peaks and dips, are left out.", "A reflectance is a flat surface's at normal incidence, and the colour is that of its mirror reflection in daylight. They and ε are means over polarisations. The film is free-standing and has that mean ε, and the sunlight is AM1.5G. The sphere is far smaller than the wavelength, and a value for a range is a mean over photon energy. The dip is the lowest clear local minimum from 390 to 750 nm, and its place is only rough.", "r²SCAN+rVV10 misplaces the f levels of La, so the transitions from or to them are unreliable.", "The lowest plasmon is taken as the first energy at which ε₁ rises through zero with an ε₂ under 2, or under 5 if that zero is sharp. The strongest peak of energy loss can lie far higher. Over 8 eV ε₁ often grazes zero, so the plasmon can be many eV wide, and another zero could have counted. Its energy hasn't been tested against measurement.", "The remaining notes are on the crystal's structure and ground state.", "r²SCAN puts the magnetic metals Cr, Fe and Co too low in energy beside many of their compounds, so one that has been made can seem unstable, most of all where that element is among its competing phases."], "structure": {"cell": {"a": 5.057, "c": 5.54}, "sites": [["La", "2e", 0, 0.5, 0.5], ["Y", "1a", 0, 0, 0], ["Co", "1b", 0, 0, 0.5], ["Bi", "1c", 0.5, 0.5, 0]], "relaxed_in": "r²SCAN+rVV10", "starting_structure": "a calculated one from the Alexandria database"}, "values": {"unscreened_plasma_energy_of_free_electrons_eV": 3.77, "least_unscreened_plasma_energy_over_polarisations_eV": 3.02, "polarisation_of_plasmon_and_onset": "across c", "lowest_plasmon_eV": 12.36, "interband_onset_eV": null, "reflectance_percent": {"450 nm": 44, "550 nm": 46, "633 nm": 48, "650 nm": 48}, "permittivity_at_633_nm": {"ε1": 4.5, "ε2": 17}, "dip_in_reflectance": {"wavelength_nm": 490, "reflectance_percent": 42}, "interband_ε2": {"0.5 eV": 21, "0.75 eV": 27, "1 eV": 25, "1.25 eV": 22, "1.5 eV": 17, "2 eV": 16, "3 eV": 17, "5 eV": 8.4}, "colour_CIELAB": {"L*": 73, "a*": 2, "b*": 2, "C*": 3}, "sunlight_absorbed_by_an_opaque_piece_percent": 50, "daylight_through_a_10_nm_film_percent": 29, "width_of_hyperbolic_range_eV": 0.0, "absorption_of_a_small_sphere_in_water_um2_per_um3": {"400 to 700 nm": 13, "700 to 1350 nm": 6.3}, "mean_interband_ε2_from_800_to_2500_nm": 23}, "ground_state": {"method": "r²SCAN+rVV10", "program": "dft", "energy_above_hull_meV_per_atom": 91, "magnetic_order": "none"}, "notes_on_the_results": {"notes": ["The free electrons' plasma energy is 3.77 eV (4.1 across c and 3.0 along c). The plasmon is given for light polarised across c, where the crystal conducts best. That polarisation's ε₁ first rises through zero at 0.68 eV, but with an ε₂ of 37 that is too damped to count as a plasmon. The lowest zero that is sharp, or has little loss, is the plasmon at 12.36 eV.", "Up to 8 eV, the mean ε₂ of the transitions between bands has local peaks of 28 at 0.8 eV and 18 at 3.2 eV. For light polarised across c, the ε₂ of the transitions between bands is already over 1 at 0.3 eV, the lowest energy that is looked at, so no onset is given. A clear window, in which it stays under 1 just above the plasmon, is looked for only where the plasmon lies under 5 eV.", "At 633 nm, depending on the polarisation, it reflects 51% across c and 42% along c, a contrast of 10 points by the unrounded values.", "The absorption of a small sphere of it in water has no strong, clear peak between 0.5 and 5 eV, but rises to 57 μm² per μm³ by 5 eV. The sphere's plasmon needs ε₁ near −3.5 and a small ε₂.", "From 0.96 eV to 1.50 eV, ε₁ is negative for one polarisation and positive for another, and that is the widest of several such stretches. But to count as hyperbolic it has to be larger in size than ε₂ in both, and no such range is 0.05 eV wide. Within that stretch it comes nearest at 1.24 eV, where ε is −3.7 + 27i across c and 7.7 + 14i along c."]}, "run_times": {"this_property": ["r²SCAN+rVV10 single point with independent-particle optics (5 atoms, 400 k-points, 100-point k-mesh for the optics, 107 bands, k·p interpolation between the k-points): 38 s on 4 vCPUs (Intel Xeon)."]}}